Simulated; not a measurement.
{"formula": "Mn3Sn2Ge", "space_group": "P6/mmm", "property": "magnetocrystalline anisotropy and orbital moments", "method": {"name": "r²SCAN with spin–orbit coupling, in the projected form, by second variation, summed by tetrahedra, without the spins' canting", "program": "dft", "known_error": "On 20 ferromagnetic metals in our tests, given their measured structures and orders, it had the measured easy direction for 16 and the anisotropy constant within a factor of two for 10, but another order can reverse its sign. r²SCAN has no unique form for spins that can tilt. On 60 random magnets with small cells, in the DFT code but with smearing, older PAW data and coarser k-meshes, the spin–orbit part in its multicollinear form, which we trust less, differed from the projected form's by a median of 21%, and had the other sign for 6."}, "notes": ["The anisotropy field is 2K/M, the magnetic hardness is √(K/μ₀M²), and the bound on the energy product is for a coercivity as large as that field.", "The anisotropy is for 0 K, and includes the dipolar energy. We haven't tested the orbital moments against measurements.", "The remaining notes are on the crystal's structure and ground state.", "r²SCAN puts grey tin, the reference for Sn, about 0.1 eV per atom too far below white tin, the metal (against the real difference in Mehl et al., arXiv:2010.07168). So a metal's formation energy can be about 0.1 eV too high for each Sn atom, as our fit to measured intermetallics also finds, with a wide scatter. That changes its energy above the hull only where elemental Sn is a competing phase.", "r²SCAN can give a metal moments that are too large, or that the real one lacks, and can choose the wrong order."], "values": {"anisotropy_constant_MJ_per_m3": 0.54, "anisotropy_energy_meV_per_magnetic_atom": 0.12, "easy_axis": "c", "direction_is_clear_of_the_k_point_error": true, "anisotropy_field_T": 1.7, "magnetic_hardness_parameter": 1.01, "bound_on_the_energy_product_kJ_per_m3": 132, "spin_magnetisation_T": 0.81, "orbital_moments_μB": {"spins along c": {"Mn": 0.02, "Sn": -0.002, "Ge": 0.002}, "spins along a": {"Mn": 0.021, "Sn": -0.001, "Ge": -0.003}}}, "structure": {"cell": {"a": 5.199, "c": 4.619}, "sites": [["Mn", "3f", 0.5, 0, 0], ["Sn", "2d", "1/3", "2/3", 0.5], ["Ge", "1a", 0, 0, 0]], "relaxed_in": "r²SCAN", "starting_structure": "a calculated one from the Open Quantum Materials Database"}, "ground_state": {"method": "r²SCAN", "program": "dft", "energy_above_hull_meV_per_atom": 91, "magnetic_order": "ferromagnetic"}, "notes_on_the_results": {"notes": ["Spin–orbit coupling is added to the collinear state by second variation. In r²SCAN the spin moments within atomic spheres are Mn 2.76, Sn −0.12, Ge −0.27 μB.", "The easy axis is c. Spins at right angles to it, along a, cost 0.122 meV per magnetic atom more, so K = 0.54 MJ/m³, to within about 0.12 from the k-points and how they are summed.", "In meV per magnetic atom, the energy along a less that along c is made of +0.183 from spin–orbit coupling in second variation with smearing, −0.002 from removing the smearing and −0.060 from the dipolar fields between the atoms (without a sample's shape). Half the change in each element's spin–orbit energy is Mn +0.168, Sn −0.008, Ge +0.020. That splits what two elements cause together equally between them, and would add up to the first part if second order were exact.", "Orbital moments are means over a site's atoms, projected on orthogonalised (Löwdin) atomic orbitals, in second variation, and positive where parallel to the atom's spin.", "The dipolar part is summed over the spin density of the run without spin–orbit coupling. It leaves out each atom's field on itself, taking an atom to be all the points that lie nearest to it. With touching spheres as the atoms, it would be −0.056 meV per magnetic atom, in place of −0.060.", "In its projected form, r²SCAN sees the spin density only along the direction that is being tested, so a tilt of the spins away from that direction has no exchange field. Symmetry lets the spins cant when they lie along some of these directions. The projected form leaves out the energy of that canting, which can exceed the whole anisotropy, and reverse its sign.", "The finest k-mesh has 10,584 points. The directions' energies are summed on it by tetrahedra, which have no smearing but converge more slowly with the k-mesh. The density, the spin and orbital moments and the elements' shares have a Gaussian smearing of 0.1 eV. The PAW data and the cutoff, of 528 eV, are the defaults of the DFT code."]}, "run_times": {"this_property": ["r²SCAN single point (6 atoms, 392 k-points, spin-polarised): 20 s on 4 vCPUs (Intel Xeon).", "NumPy and SciPy, dipolar sum over the spin density: 4 s on 4 vCPUs (Intel Xeon).", "r²SCAN single point with force-theorem magnetic anisotropy, continued from the converged state, 2 runs (6 atoms, 392 k-points, spin-polarised): 1.9 min (3,136-point k-mesh for the non-self-consistent bands) and 2.7 min (10,584-point k-mesh for the non-self-consistent bands) on 4 vCPUs (Intel Xeon).", "Together these used 20 vCPU-minutes."]}}